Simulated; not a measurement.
{"formula": "LaYGa2O6", "space_group": "Pmc2_1", "property": "orbital make-up of the electronic states", "method": {"name": "r²SCAN, with Löwdin's projections of the states", "program": "our DFT code", "known_error": "In our tests on 61 crystals, our DFT code and VASP agreed within 0.05 eV on a centre and 1 point on a share nine times in ten, but another choice of orbitals often changes a share by 10 to 60% of itself, and typically moves a centre by 0.1 eV, or by 0.3 for an early metal's d and 0.7 for a metal's p."}, "notes": ["Our DFT code projects the states on free atoms' orbitals, made orthogonal by Löwdin's method, and our own script averages over energy, so counts and shares are approximate.", "A shell's centre is the mean energy of the middle 80% of its filled states, over all its element's atoms, and its marks are the means around their 10% and 90% points. Its count includes its share of the bonds, so a formally empty shell has one too.", "What a shell has below the lowest energy that is counted, as in the 2s bands of N, O and F, is left out, so its count can be short.", "Energies are from the valence-band top, and states are counted down to −12 eV, or −17 for Ga 4s. A shell may have gaps between its marks, so its centre is a mean and needn't be a level. Weight in a distant band can pull a mark far out, and the centre too.", "The shares of the highest filled and the lowest empty state are means over any states that are degenerate with them. Those within 0.3 eV can differ, since a flatter band nearby can outweigh that state.", "The rest of the states lies in shells that aren't named, such as most elements' outer s, or in no orbital, as between the atoms. At the lowest empty state it is so large that the named shells are a poor description. Most metals' empty p shells aren't projected on, so their neighbours' counts and shares take in part of that weight.", "The d shells of La and Y are wide enough to take in part of the neighbours' states, so their weight in the filled states can be too high.", "The f shell of La is empty in the free atom, so its count is mixed in from other states, and its weight in the filled states depends much on the projection.", "The remaining notes are on the crystal's structure and ground state.", "The gap in r²SCAN is typically 20 to 30% too narrow, by our tests."], "structure": {"cell": {"a": 7.711, "b": 5.383, "c": 5.522}, "sites": [["La", "2a", 0, 0.2398, 0], ["Y", "2b", 0.5, 0.2626, 0.1002], ["Ga", "4c", 0.2577, 0.2471, 0.5421], ["O", "2a", 0, 0.32, 0.5513], ["O", "2b", 0.5, 0.1486, 0.5058], ["O", "4c", 0.2153, 0.0468, 0.243], ["O", "4c", 0.3063, 0.4565, 0.8335]], "relaxed_in": "r²SCAN", "starting_structure": "a calculated one from the Open Quantum Materials Database"}, "values": {"filled_shells": {"La 5d": {"electrons_per_atom": 1.1, "centre_eV": -2.32, "lower_mark_eV": -4.6, "upper_mark_eV": -0.8}, "La 4f": {"electrons_per_atom": 0.2, "centre_eV": -1.45, "lower_mark_eV": -3.8, "upper_mark_eV": -0.4}, "Y 4d": {"electrons_per_atom": 1.1, "centre_eV": -2.39, "lower_mark_eV": -4.8, "upper_mark_eV": -0.9}, "Ga 4s": {"electrons_per_atom": 0.5, "centre_eV": -5.7, "lower_mark_eV": -7.5, "upper_mark_eV": -2.8}, "Ga 4p": {"electrons_per_atom": 0.7, "centre_eV": -3.43, "lower_mark_eV": -5.2, "upper_mark_eV": -1.6}, "O 2p": {"electrons_per_atom": 4.9, "centre_eV": -1.84, "lower_mark_eV": -4.5, "upper_mark_eV": -0.4}}, "shares_within_0.3_eV_of_the_valence_band_top_percent": {"O 2p": 93, "La 5d": 1, "La 4f": 1, "Y 4d": 1, "the rest": 4}, "shares_within_0.3_eV_of_the_conduction_band_bottom_percent": {"Ga 4s": 45, "O 2p": 13, "Ga 4p": 2, "Y 4d": 1, "La 4f": 1, "La 5d": 1, "the rest": 37}, "shares_of_the_highest_filled_state_percent": {"O 2p": 93, "La 5d": 1, "the rest": 5}, "shares_of_the_lowest_empty_state_percent": {"Ga 4s": 44, "O 2p": 13, "Y 4d": 1, "Ga 4p": 1, "the rest": 41}}, "ground_state": {"method": "r²SCAN", "program": "our DFT code", "energy_above_hull_meV_per_atom": 37, "magnetic_order": "none"}, "run_times": {"this_property": ["Our DFT code, r²SCAN single point with density of states (20 atoms, 100 k-points, 880-point k-mesh for the density of states): 52 s on 16 vCPUs (AMD EPYC)."]}}